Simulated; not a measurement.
{"formula": "C4H7Al3FN2O12P3", "space_group": "P-1", "property": "spin–orbit splittings at the band edges", "method": {"name": "r²SCAN with spin–orbit coupling", "program": "dft", "known_error": "In our tests on 11 semiconductors with no atom heavier than tellurium, r²SCAN's split-off energies were typically 5% under the measured ones (in Carrier and Wei, arXiv:cond-mat/0403409), while its gaps are usually too narrow, and its spin splittings have had only one test against measurement (Sakano et al., arXiv:1205.3005)."}, "notes": ["The bands, and so the gap, were made self-consistent with spin–orbit coupling, with no atom moved.", "The crystal has an inversion, which with time reversal keeps every level twofold, so no band's spins are split.", "Coordinates of k are in the reciprocal axes of the conventional cell.", "The remaining notes are on the crystal's structure and ground state.", "The gap in r²SCAN+rVV10 is typically 20 to 30% too narrow, by our tests."], "values": {"r²SCAN_gap_without_the_coupling_eV": 5.21, "r²SCAN_gap_with_the_coupling_eV": 5.21, "valence_top_at": "zone-boundary point k = (0, 0.5, 0)", "conduction_bottom_at": "zone-boundary point k = (0, 0.5, 0.5)", "valence_spin_splitting_meV": 0, "valence_spin_splitting_coefficient_α_eV_Å": 0, "conduction_spin_splitting_meV": 0, "conduction_spin_splitting_coefficient_α_eV_Å": 0}, "structure": {"cell": {"a": 9.107, "b": 9.139, "c": 9.237, "alpha": 86.78, "beta": 76.8, "gamma": 89.73}, "sites": [["Al", "2i", 0.1093, 0.3816, 0.156], ["Al", "2i", 0.1293, 0.1525, 0.5763], ["Al", "2i", 0.3652, 0.5637, 0.5839], ["C", "2i", 0.2697, 0.8508, 0.0104], ["C", "2i", 0.2915, 0.9209, 0.1303], ["C", "2i", 0.4854, 0.7761, 0.0575], ["C", "2i", 0.4966, 0.9193, 0.2751], ["P", "2i", 0.1227, 0.8164, 0.5971], ["P", "2i", 0.1256, 0.382, 0.8229], ["P", "2i", 0.3323, 0.3503, 0.3523], ["O", "2i", 0.0121, 0.7454, 0.7329], ["O", "2i", 0.0357, 0.5579, 0.1573], ["O", "2i", 0.0483, 0.8265, 0.4631], ["O", "2i", 0.1424, 0.2502, 0.7271], ["O", "2i", 0.1543, 0.9724, 0.6364], ["O", "2i", 0.1482, 0.3223, 0.9754], ["O", "2i", 0.24, 0.502, 0.7611], ["O", "2i", 0.2651, 0.4633, 0.4626], ["O", "2i", 0.2691, 0.7352, 0.5596], ["O", "2i", 0.2709, 0.1961, 0.4172], ["O", "2i", 0.2827, 0.3789, 0.204], ["O", "2i", 0.4951, 0.6527, 0.6886], ["N", "2i", 0.3916, 0.7613, 0.9676], ["N", "2i", 0.427, 0.8728, 0.1572], ["H", "2i", 0.1795, 0.8571, 0.9526], ["H", "2i", 0.2239, 0.9992, 0.1988], ["H", "2i", 0.4165, 0.703, 0.872], ["H", "2i", 0.3864, 0.1151, 0.7501], ["H", "2i", 0.4374, 0.8677, 0.3814], ["H", "2i", 0.49, 1.0379, 0.279], ["H", "2i", 0.4081, 0.2785, 0.95], ["F", "2i", 0.4842, 0.3952, 0.5867]], "relaxed_in": "r²SCAN+rVV10", "starting_structure": "a measured one from the Crystallography Open Database"}, "ground_state": {"method": "r²SCAN+rVV10", "program": "dft", "energy_above_hull_meV_per_atom": 90, "magnetic_order": "none"}, "notes_on_the_results": {"notes": ["Without the coupling, neither edge is a threefold level that lies clear of the other bands, so no split-off energy is given."]}, "run_times": {"this_property": ["r²SCAN single point, 2 runs (64 atoms): 11 s (18 k-points) and 33 s (60 k-points) on 16 vCPUs (AMD EPYC).", "r²SCAN single point with band energies, 2 runs (64 atoms, 18 k-points): 17 s (bands at 22 k-points) and 29 s (bands at 69 k-points) on 16 vCPUs (AMD EPYC).", "r²SCAN+SOC single point with band energies (64 atoms, 18 k-points, with a search for the band edges over many further k-points): 50 s on 16 vCPUs (AMD EPYC).", "Together these used 37 vCPU-minutes."]}}